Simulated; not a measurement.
{"formula": "Ca2BiSbO6", "space_group": "P2_1/m", "property": "refractive index and optical absorption", "method": {"name": "r²SCAN by independent particles, moved to HSE06's gap, without excitons, local fields, phonons or spin–orbit coupling", "program": "dft", "known_error": "In our tests on 54 crystals with direct gaps over 1.2 eV, it missed the refractive index measured below the gap by 3% on average, while Abbe numbers were about a quarter too high, and absorption near the edge was often only half the measured."}, "notes": ["If p, d or f levels of Bi and Sb form a band edge, spin–orbit coupling mixes them, which can brighten a weak or forbidden transition, though not one that parity forbids, and can shrink the spread between polarisations.", "The onsets share the error of HSE06's gap. In our tests on 31 oxides and halides of Zn, Cd, Ga, In, Ge, Sn or Sb, HSE06's gap was nearly always narrower than the measured one, by 0.55 eV on average.", "Coordinates of k are in the reciprocal axes of the conventional cell.", "The remaining notes are on the crystal's structure and ground state.", "The gap in r²SCAN is typically 20 to 30% too narrow, by our tests.", "With spin–orbit coupling a gap in r²SCAN is usually too narrow, so it needn't be nearer the real one than the gap without."], "caution": "Some of these results are doubtful; see the notes after them.", "structure": {"cell": {"a": 5.718, "b": 8.108, "c": 5.92, "beta": 90.62}, "sites": [["Ca", "2e", 0.0066, 0.25, 0.4443], ["Ca", "2e", 0.4932, 0.25, 0.9465], ["Bi", "2a", 0, 0, 0], ["Sb", "2d", 0.5, 0, 0.5], ["O", "2e", 0.6126, 0.25, 0.5532], ["O", "2e", 0.8608, 0.25, 0.0752], ["O", "4f", 0.2119, 0.0591, 0.6639], ["O", "4f", 0.3418, 0.0568, 0.2128]], "relaxed_in": "r²SCAN", "starting_structure": "a calculated one from the Alexandria database"}, "values": {"refractive_index_at_long_wavelengths": 2.14, "electronic_permittivity": 4.58, "refractive_index_at_589_nm": 2.24, "refractive_index_at_589_nm_by_polarisation": {"along b": 2.18, "at 39° from c": 2.26, "at 40° from a": 2.27}, "birefringence_at_long_wavelengths": 0.066, "birefringence_at_589_nm": 0.092, "abbe_number": null, "onset_of_direct_absorption_at_1_per_μm_eV": 3.13, "onset_above_band_gap_eV": 1.39, "onset_of_direct_absorption_at_10_per_μm_eV": 3.37, "direct_absorption_at_589_nm_per_μm": 0.033, "efficiency_of_an_ideal_solar_cell_0.5_μm_thick_by_direct_absorption_percent": 2.5}, "ground_state": {"method": "r²SCAN", "program": "dft", "energy_above_hull_meV_per_atom": 93, "magnetic_order": "none"}, "notes_on_the_results": {"notes": ["Every transition is moved up by 0.61 eV, which makes the least direct gap 2.05 eV, as in HSE06. The band gap in HSE06 is 1.74 eV, and without phonons nothing is absorbed between the two.", "The transition across r²SCAN's least direct gap, at the zone-boundary point k = (0.5, 0, 0), is weak: its Kane energy 2|p|²/m is 0.02 eV, as a mean over polarisations. The first transition at that point whose mean Kane energy is 1 eV or more lies 2.49 eV higher.", "Direct absorption that is under 1 per μm, but can still matter in a thick piece, begins at the least direct gap of 2.05 eV.", "Some polarisation reaches 1 per μm at 3.11 eV, and at 3.33 eV all of them do, a spread of 0.22 eV. The first polarisation lies at 23° from a and the last along b, 90° apart.", "Up to 9 eV, the mean ε₂, smoothed by 0.1 eV, has peaks of 2.6 at 3.6 eV, 3.9 at 5.3 eV and 4.9 at 7.2 eV.", "Light of 589 nm lies above the direct gap, so the index there is the real part of a complex one, which we haven't tested and which can change fast with the wavelength. The mean index rises by 0.0894 from 656 to 486 nm, for an Abbe number of 13.9, which doesn't count, since the crystal absorbs at or near those wavelengths.", "Sunlight (AM1.5G) offers 21.5 mA/cm² above the band gap of 1.74 eV, of which a film 500 nm thick on a mirror, with no reflection at its front, absorbs 2.0 by direct transitions. With only the radiative loss of a perfect absorber with that gap, a film's efficiency would be 2.5%. With so indirect a gap a real film also absorbs with a phonon's help, as silicon does, and could be far more efficient.", "Spin–orbit coupling, which is left out, narrows the least direct gap by 0.13 eV, and may move the onsets by as much."]}, "run_times": {"this_property": ["HSE06 single point with band energies (20 atoms, 60 k-points, bands at 3 k-points): 30 s on 16 vCPUs (AMD EPYC).", "r²SCAN single point with independent-particle optics (20 atoms, 72 k-points, 36-point k-mesh for the optics, 166 bands, k·p interpolation between the k-points): 81 s on 4 vCPUs (AMD EPYC).", "r²SCAN single point with independent-particle optics (20 atoms, 72 k-points, 1 k-point for the optics, 46 empty bands): 34 s on 4 vCPUs (Intel Xeon).", "Together these used 16 vCPU-minutes."]}}